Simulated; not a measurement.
{"formula": "Ti5RhIr6", "space_group": "Immm", "property": "electric field gradients and quadrupole couplings", "method": {"name": "r²SCAN", "program": "dft", "known_error": "These runs use's own PAW data, which differ from the ground state's."}, "notes": ["The gradients are for atoms at rest. Vzz is the tensor's principal value of largest size. A coupling is the size of eQVzz/h, for the isotope's tabulated quadrupole moment Q (Stone, IAEA, INDC(NDS)-0833, 2021). A site's number counts its element's sites in the structure's order.", "Spin–orbit coupling is left out, which can move the gradients at and beside Ir. In our tests it moved some heavy elements' by next to nothing, and Bi's in Bi₂Se₃ by over half."], "caution": "Some of these results are doubtful; see the notes after them.", "values": {"sites": {"Ti1": {"Vzz_1e21_V_per_m2": -2.64, "asymmetry": 0.43, "isotope": "49Ti", "quadrupole_coupling_size_MHz": 15.8, "highest_NQR_line_MHz": 3.31}, "Ti2": {"Vzz_1e21_V_per_m2": 1.41, "asymmetry": 0.41, "isotope": "49Ti", "quadrupole_coupling_size_MHz": 8.4, "highest_NQR_line_MHz": 1.77}, "Ti3": {"Vzz_1e21_V_per_m2": 1.34, "asymmetry": 0.91, "isotope": "49Ti", "quadrupole_coupling_size_MHz": 8.03, "highest_NQR_line_MHz": 1.57}, "Rh": {"Vzz_1e21_V_per_m2": -2.93, "asymmetry": 0.28}, "Ir1": {"Vzz_1e21_V_per_m2": -5.42, "asymmetry": 0.09, "Vzz_axis": "along a", "isotope": "191Ir", "quadrupole_coupling_size_MHz": 107, "highest_NQR_line_MHz": 53.5}, "Ir2": {"Vzz_1e21_V_per_m2": 8.28, "asymmetry": 0.79, "Vzz_axis": "at 25° to its shortest bond (to Ti)", "isotope": "191Ir", "quadrupole_coupling_size_MHz": 163, "highest_NQR_line_MHz": 89.8}}}, "structure": {"cell": {"a": 4.097, "b": 7.024, "c": 12.259}, "sites": [["Ti", "2a", 0, 0, 0], ["Ti", "4i", 0, 0, 0.3601], ["Ti", "4j", 0.5, 0, 0.1841], ["Rh", "2d", 0.5, 0, 0.5], ["Ir", "4h", 0, 0.2816, 0.5], ["Ir", "8l", 0, 0.2318, 0.1684]], "relaxed_in": "r²SCAN", "starting_structure": "a guess, made by putting other elements into another crystal's structure, and relaxing or resizing it with learned potentials"}, "ground_state": {"method": "r²SCAN", "program": "dft", "energy_above_hull_meV_per_atom": 12, "magnetic_order": "none"}, "notes_on_the_results": {"notes": ["By Löwdin's projections in the DFT code, Ir1's d orbitals hold 7.99 electrons, and dxy + dx²−y² − (dxz + dyz)/2 − dz² is +0.02, with z along the axis of Vzz; Ir2's d orbitals hold 7.99 electrons, and dxy + dx²−y² − (dxz + dyz)/2 − dz² is −0.06, with z along the axis of Vzz. These counts move charge from anions to cations, so they compare only between sites with like neighbours, and to about 0.03 electron. A positive imbalance makes Vzz more positive, but uneven p orbitals, which aren't counted, often outweigh it.", "The gradient at Ir1 and Ir2 is less sure than the known error says.", "At Ti1, Ti2, Ti3 and Rh, a coarser mesh of k-points may change the gradient by up to a quarter, or by 0.04 × 10²¹ V/m² where it is small.", "Where the asymmetry is near 1, Vzz's sign and axis say little."]}, "run_times": {"this_property": ["r²SCAN single point with electric field gradients (12 atoms, 1,080 k-points): 67 s on 4 vCPUs (Intel Xeon).", "r²SCAN single point with electric field gradients on a coarser k-mesh as a check (12 atoms, 480 k-points): 64 s on 4 vCPUs (Intel Xeon).", "r²SCAN single point (12 atoms, 480 k-points): 41 s on 4 vCPUs (AMD EPYC).", "Together these used 11 vCPU-minutes."]}}